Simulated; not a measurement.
{"formula": "SbOF3", "space_group": "P-1", "property": "band gap", "method": {"name": "HSE06, without phonons or spin–orbit coupling, but for the values that name the coupling", "program": "dft", "known_error": "In our tests on crystals other than halides to which it gave 4 to 6 eV, HSE06 missed 14 measured band gaps by 0.4 eV on average, nearly always too narrow, and 28 edges of absorption by as much, either way."}, "notes": ["The change that spin–orbit coupling makes to the gap is from HSE06 made self-consistent with it.", "Coordinates of k are in the reciprocal axes of the conventional cell."], "caution": "The crystal's structure or ground state is in some doubt; see the notes after the results.", "values": {"band_gap_eV": 4.9, "gap_type": "indirect", "valence_top_at": "zone-boundary point k = (0, 0.5, 0)", "conduction_bottom_at": "Γ", "least_direct_gap_eV": 4.95, "least_direct_gap_at": "Γ", "band_gap_with_spin_orbit_eV": 4.9, "least_direct_gap_with_spin_orbit_eV": 4.96}, "structure": {"cell": {"a": 5.428, "b": 7.787, "c": 8.277, "alpha": 95.45, "beta": 115.01, "gamma": 100.42}, "sites": [["Sb", "2i", 0.0284, 0.0281, 0.2103], ["Sb", "2i", 0.0877, 0.3159, 0.5736], ["O", "2i", -0.1288, 0.1097, 0.6031], ["O", "2i", -0.0315, 0.2312, 0.3215], ["F", "2i", -0.0641, 0.1413, -0.0159], ["F", "2i", 0.2336, 0.559, 0.5191], ["F", "2i", 0.184, 0.4475, 0.8003], ["F", "2i", 0.3437, 0.1038, 0.9062], ["F", "2i", 0.4011, 0.1292, 0.2699], ["F", "2i", 0.4458, 0.2766, 0.6463]], "relaxed_in": "r²SCAN+rVV10", "starting_structure": "a calculated one from the Materials Project"}, "ground_state": {"method": "r²SCAN+rVV10", "program": "dft", "energy_above_hull_meV_per_atom": 33, "band_gap_eV": 3.66, "band_gap_with_spin_orbit_eV": 3.67, "magnetic_order": "none"}, "notes_on_the_results": {"notes": ["The remaining notes are on the crystal's structure and ground state.", "The crystal's relaxation moved far from the starting structure.", "Another structure of this formula, one built by analogy with a form of IOF₃, in space group P2_12_12_1, whose strongest bonds, judged by their lengths, form a three-dimensional network, lies 27 meV per atom below the crystal."]}, "run_times": {"this_property": ["HSE06 single point with band energies, 2 runs (20 atoms): 10 s (12 k-points, bands at 1 k-point) and 12 s (18 k-points, bands at 6 k-points) on 16 vCPUs (AMD EPYC).", "HSE06+SOC single point with band energies (20 atoms, 12 k-points, bands at 1 k-point): 80 s on 16 vCPUs (AMD EPYC).", "Together these used 27 vCPU-minutes."]}}